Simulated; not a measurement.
{"formula": "C12H12NO2P", "space_group": "P2_1", "property": "refractive index and optical absorption", "method": {"name": "r²SCAN+rVV10 by independent particles, moved to HSE06's gap, without excitons, local fields, phonons or spin–orbit coupling", "program": "dft", "known_error": "In our tests on three crystals of molecules or rare-gas atoms the refractive index was 6 to 9% too high, partly because their relaxed cells are denser than the measured ones."}, "notes": ["Local fields, which are strong in a molecule or a molecular ion, would lower the index most along its bonds, and can halve the birefringence, though they hardly changed a carbonate's.", "The onsets rest on HSE06's gap, which is too narrow in such crystals, and leave out excitons, which lower a real edge and so take back much of that error, or reverse it. In our two tests, that gap lay 0.3 and 0.4 eV above the measured edge of absorption.", "Coordinates of k are in the reciprocal axes of the conventional cell.", "The remaining notes are on the crystal's structure and ground state.", "In a crystal of molecules, the gap in r²SCAN+rVV10 was typically 35 to 45% narrower than by G₀W₀ in our tests."], "structure": {"cell": {"a": 8.435, "b": 5.668, "c": 11.715, "beta": 104.42}, "sites": [["C", "2a", 0.0273, 0, 0.1985], ["C", "2a", 0.0466, 0.7073, 0.8524], ["C", "2a", 0.0454, 0.3801, 0.1096], ["C", "2a", 0.1853, 0.637, 0.4928], ["C", "2a", 0.1934, 0.9647, 0.2105], ["C", "2a", 0.211, 0.4265, 0.4391], ["C", "2a", 0.2123, 0.3466, 0.122], ["C", "2a", 0.2743, 0.6859, 0.6071], ["C", "2a", 0.2866, 0.138, 0.1723], ["C", "2a", 0.3243, 0.2633, 0.5003], ["C", "2a", 0.3884, 0.5232, 0.6686], ["C", "2a", 0.4121, 0.3102, 0.6149], ["H", "2a", -0.0129, 0.5407, 0.0694], ["H", "2a", 0.0467, 0.3658, 0.7737], ["H", "2a", 0.0958, 0.7636, 0.4462], ["H", "2a", 0.1767, 0.7324, 0.8625], ["H", "2a", 0.1417, 0.3874, 0.3501], ["H", "2a", 0.2501, 0.8016, 0.2485], ["H", "2a", 0.2546, 0.8493, 0.6497], ["H", "2a", 0.2854, 0.4792, 0.0921], ["H", "2a", 0.3561, 0.0866, 0.8572], ["H", "2a", 0.3432, 0.0982, 0.4589], ["H", "2a", 0.4411, 0.85, 0.0232], ["H", "2a", 0.4968, 0.1795, 0.6632], ["P", "2a", 0.4991, 0.5961, 0.816], ["O", "2a", 0.3412, 0.2515, 0.8786], ["O", "2a", 0.4246, 0.8091, 0.8579], ["N", "2a", 0.4977, 0.8424, 0.1115]], "relaxed_in": "r²SCAN+rVV10", "starting_structure": "a measured one from the Crystallography Open Database"}, "values": {"refractive_index_at_long_wavelengths": 1.75, "electronic_permittivity": 3.06, "refractive_index_at_589_nm": 1.79, "refractive_index_at_589_nm_by_polarisation": {"at 19° from c": 1.69, "along b": 1.82, "at 34° from a": 1.85}, "birefringence_at_long_wavelengths": 0.141, "birefringence_at_589_nm": 0.158, "abbe_number": 27, "onset_of_direct_absorption_at_1_per_μm_eV": 4.94, "onset_above_band_gap_eV": 0.02, "onset_of_direct_absorption_at_10_per_μm_eV": 5.3, "direct_absorption_at_589_nm_per_μm": 0, "efficiency_of_an_ideal_solar_cell_0.5_μm_thick_by_direct_absorption_percent": 0.0}, "ground_state": {"method": "r²SCAN+rVV10", "program": "dft", "energy_above_hull_meV_per_atom": 250, "magnetic_order": "none"}, "notes_on_the_results": {"notes": ["Every transition is moved up by 1.02 eV, which makes the least direct gap 4.94 eV, as in HSE06. The band gap in HSE06 is 4.92 eV, and without phonons nothing is absorbed between the two.", "The transition across r²SCAN+rVV10's least direct gap, at a point near k = (0.05, 0.46, −0.16), is weak: its Kane energy 2|p|²/m is 0.09 eV, as a mean over polarisations. That is summed over the 2 transitions within about 0.03 eV of the lowest. The first transition at that point whose mean Kane energy is 1 eV or more lies 0.51 eV higher.", "Some polarisation reaches 1 per μm at 4.94 eV, and at 5.25 eV all of them do, a spread of 0.31 eV. The first polarisation lies nearly perpendicular to the bc plane and the last at 12° from c, 81° apart.", "Up to 12 eV, the mean ε₂, smoothed by 0.1 eV, has a peak of 6.1 at 6.4 eV."]}, "run_times": {"this_property": ["HSE06 single point with band energies (56 atoms, 12 k-points, bands at 9 k-points): 31 s on 16 vCPUs (AMD EPYC).", "r²SCAN+rVV10 single point with independent-particle optics (56 atoms, 36 k-points, 18-point k-mesh for the optics, 215 bands, k·p interpolation between the k-points): 30 s on 16 vCPUs (AMD EPYC).", "r²SCAN+rVV10 single point with independent-particle optics (56 atoms, 36 k-points, 1 k-point for the optics, 84 empty bands): 31 s on 16 vCPUs (AMD EPYC).", "Together these used 25 vCPU-minutes."]}}